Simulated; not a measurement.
{"formula": "La2Pt4AgSi3", "space_group": "P-4m2", "property": "electric field gradients and quadrupole couplings", "method": {"name": "r²SCAN", "program": "our DFT code", "known_error": "In our tests on 74 crystals, 83 quadrupole couplings of various elements lay typically 10% from the measured ones, and within 25% four times in five, though small ones can be far off."}, "notes": ["The gradients are for atoms at rest. Vzz is the tensor's principal value of largest size. A coupling is the size of eQVzz/h, for the isotope's tabulated quadrupole moment Q (Stone, IAEA, INDC(NDS)-0833, 2021). A site's number counts its element's sites in the structure's order. The gradients are calculated with harder PAW data than usual, which can change the gradients at elements other than Pt by about a tenth.", "Spin–orbit coupling is left out, which can move the gradients at and beside Pt. In our tests it moved some heavy elements' by next to nothing, and Bi's in Bi₂Se₃ by over half."], "caution": "Some of these results are doubtful; see the notes after them.", "structure": {"cell": {"a": 4.329, "c": 10.133}, "sites": [["La", "2g", 0, 0.5, 0.254], ["Pt", "1a", 0, 0, 0], ["Pt", "1b", 0.5, 0.5, 0], ["Pt", "2g", 0, 0.5, 0.6461], ["Ag", "1c", 0.5, 0.5, 0.5], ["Si", "1d", 0, 0, 0.5], ["Si", "2g", 0, 0.5, 0.8785]], "relaxed_in": "r²SCAN", "starting_structure": "a calculated one from the Alexandria database"}, "values": {"sites": {"La": {"Vzz_1e21_V_per_m2": -5.14, "asymmetry": 0.91, "isotope": "139La", "quadrupole_coupling_size_MHz": 25.6, "highest_NQR_line_MHz": 5.0}, "Ag": {"Vzz_1e21_V_per_m2": 7.06, "asymmetry": 0.0}, "Si1": {"Vzz_1e21_V_per_m2": -0.48, "asymmetry": 0.0}, "Si2": {"Vzz_1e21_V_per_m2": -1.46, "asymmetry": 0.23}}}, "ground_state": {"method": "r²SCAN", "program": "our DFT code", "energy_above_hull_meV_per_atom": 73, "magnetic_order": "none"}, "notes_on_the_results": {"notes": ["At Pt1, a coarser mesh of k-points changes the gradient by 5%.", "At Pt2, a coarser mesh of k-points changes the gradient by 12%.", "By Löwdin's projections, Pt1's d orbitals hold 8.99 electrons, and dxy + dx²−y² − (dxz + dyz)/2 − dz² is −0.04, with z along the axis of Vzz; Pt2's d orbitals hold 8.98 electrons, and dxy + dx²−y² − (dxz + dyz)/2 − dz² is −0.01, with z along the axis of Vzz; Pt3's d orbitals hold 9.01 electrons, and dxy + dx²−y² − (dxz + dyz)/2 − dz² is −0.09, with z along the axis of Vzz. These counts move charge from anions to cations, so they compare only between sites with like neighbours, and to about 0.03 electron. A positive imbalance makes Vzz more positive, but uneven p orbitals, which aren't counted, often outweigh it.", "The gradient at Pt1, Pt2 and Pt3 is what is left of large parts that cancel. In our repeats of gradients over 0.3 × 10²¹ V/m² that passed our other checks, our DFT code's and VASP's sizes differed by over a quarter at 3 of 36 sites of Pd and 12 of 55 of Pt.", "At La, Ag, Si1 and Si2, a coarser mesh of k-points may change the gradient by up to a quarter, or by 0.04 × 10²¹ V/m² where it is small.", "Where the asymmetry is near 1, Vzz's sign and axis say little."]}, "run_times": {"this_property": ["Our DFT code, r²SCAN single point with electric field gradients (10 atoms, 2,048 k-points, 800 eV cutoff): 69 s on 16 vCPUs (AMD EPYC).", "Our DFT code, r²SCAN single point with electric field gradients (10 atoms, 968 k-points, 800 eV cutoff): 2.2 min on 4 vCPUs (AMD EPYC).", "Our DFT code, r²SCAN single point (10 atoms, 486 k-points): 40 s on 4 vCPUs (AMD EPYC).", "Together these used 30 vCPU-minutes."]}}